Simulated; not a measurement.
{"formula": "K2LaBiO4", "space_group": "P2/m", "property": "refractive index and optical absorption", "method": {"name": "r²SCAN by independent particles, moved to HSE06's gap, without excitons, local fields, phonons or spin–orbit coupling", "program": "dft", "known_error": "In our tests on 54 crystals with direct gaps over 1.2 eV, it missed the refractive index measured below the gap by 3% on average, while Abbe numbers were about a quarter too high, and absorption near the edge was often only half the measured."}, "notes": ["If p, d or f levels of Bi form a band edge, spin–orbit coupling mixes them, which can brighten a weak or forbidden transition, though not one that parity forbids, and can shrink the spread between polarisations. r²SCAN misplaces the f levels of La, so the transitions from or to them are unreliable.", "The onsets share the error of HSE06's gap. In our tests on 56 compounds of Tl, Pb or Bi, HSE06 without spin–orbit coupling missed the measured gap by 0.5 eV on average, and was usually too wide.", "Coordinates of k are in the reciprocal axes of the conventional cell.", "The remaining notes are on the crystal's structure and ground state.", "With spin–orbit coupling a gap in r²SCAN is usually too narrow, so it needn't be nearer the real one than the gap without."], "caution": "Some of these results are doubtful; see the notes after them.", "structure": {"cell": {"a": 6.297, "b": 3.659, "c": 6.573, "beta": 108.6}, "sites": [["K", "1a", 0, 0, 0], ["K", "1e", 0.5, 0.5, 0], ["La", "1f", 0, 0.5, 0.5], ["Bi", "1g", 0.5, 0, 0.5], ["O", "2m", 0.2335, 0, 0.6963], ["O", "2n", 0.2665, 0.5, 0.2989]], "relaxed_in": "r²SCAN", "starting_structure": "a calculated one from the Alexandria database"}, "values": {"refractive_index_at_long_wavelengths": 2.06, "electronic_permittivity": 4.26, "refractive_index_at_589_nm": 2.14, "refractive_index_at_589_nm_by_polarisation": {"perpendicular to the ab plane": 2.03, "along b": 2.19, "along a": 2.19}, "birefringence_at_long_wavelengths": 0.146, "birefringence_at_589_nm": 0.162, "abbe_number": 19, "onset_of_direct_absorption_at_1_per_μm_eV": 3.39, "onset_above_band_gap_eV": 0.49, "onset_of_direct_absorption_at_10_per_μm_eV": 4.65, "direct_absorption_at_589_nm_per_μm": 0, "efficiency_of_an_ideal_solar_cell_0.5_μm_thick_by_direct_absorption_percent": 1.4}, "ground_state": {"method": "r²SCAN", "program": "dft", "energy_above_hull_meV_per_atom": 57, "magnetic_order": "none"}, "notes_on_the_results": {"notes": ["Every transition is moved up by 0.62 eV, which makes the least direct gap 3.32 eV, as in HSE06. The band gap in HSE06 is 2.89 eV, and without phonons nothing is absorbed between the two.", "The transition across r²SCAN's least direct gap, at the zone-boundary point k = (0.5, 0, 0), is weak: its Kane energy 2|p|²/m is 1.00 eV, as a mean over polarisations. The first transition at that point whose mean Kane energy is 1 eV or more lies 1.31 eV higher.", "Some polarisation reaches 1 per μm at 3.33 eV, and at 4.29 eV all of them do, a spread of 0.96 eV. The first polarisation lies at 30° from a and the last at 24° from a, 54° apart.", "Up to 10 eV, the mean ε₂, smoothed by 0.1 eV, has peaks of 5.0 at 5.1 eV and 8.1 at 6.6 eV.", "Sunlight (AM1.5G) offers 2.5 mA/cm² above the band gap of 2.89 eV, of which a film 500 nm thick on a mirror, with no reflection at its front, absorbs 0.6 by direct transitions. With only the radiative loss of a perfect absorber with that gap, a film's efficiency would be 1.4%. With so indirect a gap a real film also absorbs with a phonon's help, as silicon does, and could be far more efficient.", "Spin–orbit coupling, which is left out, narrows the least direct gap by 0.40 eV, and may move the onsets by as much. A solar cell's efficiency could be far from this one.", "The remaining notes are on the crystal's structure and ground state.", "Without spin–orbit coupling, a wide gap in r²SCAN of an oxide of Bi is typically within about 10% of the measured edge of absorption."]}, "run_times": {"this_property": ["HSE06 single point with band energies (8 atoms, 72 k-points, bands at 3 k-points): 16 s on 16 vCPUs (Intel Xeon).", "r²SCAN single point with independent-particle optics (8 atoms, 120 k-points, 60-point k-mesh for the optics, 76 bands, k·p interpolation between the k-points): 50 s on 4 vCPUs (Intel Xeon).", "r²SCAN single point with independent-particle optics (8 atoms, 120 k-points, 1 k-point for the optics, 27 empty bands): 22 s on 4 vCPUs (Intel Xeon).", "Together these used 9.1 vCPU-minutes."]}}